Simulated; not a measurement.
{"formula": "Cd3ZnSe4", "space_group": "P-43m", "property": "point defect", "of": {"defect": "Mn on Zn's site"}, "method": {"name": "r²SCAN+rVV10 supercell at one k-point, searched from several starting structures in PBEsol, corrected for its size, and set against HSE06's band edges", "program": "VASP 6.6.1, with our DFT code for the band edges and the permittivity, and pydefect 0.10.1 for the correction", "known_error": "Twenty-nine levels of Ti to Cu, nearly all in tetrahedral semiconductors, were 0.2 eV from measured ones on average, but both in gaps of over 3.5 eV were 0.8 too high; formation energies were 0.5 eV off for Schottky and Frenkel pairs, nearly all in halides, and a like calculation of neutral oxygen vacancies was 0.8 eV off."}, "notes": ["Charges from +3 to −3 were calculated, in a supercell of 48 atoms whose images lie 10.4 Å apart. There, at one mean-value k-point, away from Γ, VASP relaxed 34 defect structures with PBEsol, and then, with r²SCAN+rVV10, the best at each charge that the defect held. A relaxation stops, often at its first step in the second functional, once it is predicted to gain under 4 meV more in the first or 8 meV in the second, and that gain is counted. One that runs out of steps may have up to 50 meV left. The size correction (after Kumagai and Oba) uses a static permittivity of 9.8.", "Where Mn has a partly filled d or f shell, its levels are less sure, since r²SCAN misplaces such a shell.", "The remaining notes are on the crystal's structure and ground state.", "The gap in r²SCAN+rVV10 is typically 20 to 30% too narrow, by our tests."], "caution": "Some of these results are doubtful; see the notes after them.", "structure": {"cell": {"a": 5.984}, "sites": [["Cd", "3c", 0, 0.5, 0.5], ["Zn", "1a", 0, 0, 0], ["Se", "4e", 0.2376, 0.2376, 0.2376]], "relaxed_in": "r²SCAN+rVV10", "starting_structure": "a calculated one from the Materials Project"}, "values": {"host_band_gap_eV": 1.7, "stable_charges": [0], "transition_levels": [], "formation_energy_with_fermi_level_at_valence_band_top_eV": {"+2": 0.68, "+1": 0.09, "0": 0.04}, "formation_energy_with_fermi_level_in_mid_gap_eV": 0.04, "growth_for_these_energies": {"favours_the_defect": "most", "chemical_potentials_from_elements_at_0_K_eV": {"Mn": -1.67, "Zn": -1.46}, "in_equilibrium_with": ["the phases into which the crystal would decompose, in its place", "solid CdSe from the Materials Project", "solid MnSe from the Materials Project"]}, "unpaired_electrons": {"0": 5}}, "ground_state": {"method": "r²SCAN+rVV10", "program": "our DFT code", "energy_above_hull_meV_per_atom": 9, "magnetic_order": "none"}, "notes_on_the_results": {"notes": ["Aligned by the mean electrostatic potential, HSE06's valence-band top lies 0.28 eV below r²SCAN+rVV10's, and its conduction-band bottom 0.25 eV above r²SCAN+rVV10's, whose gap is 1.16 eV with the supercell's settings. Unless it is said below, a deep level stays put while those edges move, so its depth changes by that edge's shift.", "The defect is neutral at every Fermi level, with no level in the gap. No positive state was found to be stable in the gap (though the crossing (+1/0) lies only 0.05 eV inside the valence band).", "At a charge of 0, with five unpaired electrons and 97% of the atoms' spin on one Mn, it has 4 Se at 2.53 Å, where Zn had 4 Se at 2.46 Å.", "These energies put the crystal 9 meV per atom above its competing phases of other formulas, which is within the functional's error, so it is taken as level with them, which narrows the chemical potentials' range or fixes them.", "With the Fermi level at the valence-band top, the formation energy is 1.57 eV at a charge of +3 and 12.29 eV at −3. By these runs those charges are never stable, and in a larger cell the defect may not keep them.", "Elemental Mn is taken as antiferromagnetic, body-centred cubic δ-Mn. That came out below α-Mn, the real form at room temperature, in the collinear magnetic orders that we calculated.", "At a charge of +2, where it isn't stable, the last carriers may be the band's own, which only so small a cell holds near the defect. Only the nearest neighbours are listed, so longer bonds may be left out."]}, "run_times": {"this_property": ["Our DFT code, r²SCAN single point, 2 runs (8 atoms): 8 s (54 k-points) and 8 s (256 k-points) on 4 vCPUs (AMD EPYC).", "Our DFT code, r²SCAN single point with band energies, 3 runs (8 atoms): from 5 s (5×5×5 k-mesh, bands at 4 k-points) to 9 s (54 k-points, bands at 19 k-points) on 4 vCPUs (AMD EPYC), summing to 21 s.", "Our DFT code, HSE06 single point (8 atoms, 5×5×5 k-mesh): 32 s on 16 vCPUs (AMD EPYC).", "Our DFT code, r²SCAN DFPT Γ-point phonons, permittivity and Born charges with their ground state (8 atoms, 108 k-points, 500-point k-mesh for the density and further k-points of its own for the field's response): 44 s on 16 vCPUs (AMD EPYC).", "pydefect, finite-size charge corrections, 36 runs: 1 to 4 s each on 4 vCPUs (AMD EPYC), summing to 97 s.", "Its runs, timed or not, include those on the perfect crystal, and any on an element, but not those behind its hull of competing phases."]}}